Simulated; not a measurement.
{"molecule": "Mg(NH2)(OiPr)", "what": "The cross section and rate for the ionisation of amido(isopropoxo)magnesium by electrons, with its polarisability, in the gas", "formula": "C3H9MgNO", "ligands": {"NH2": "amido", "OiPr": "isopropoxo"}, "about": "Each species is calculated as one molecule in vacuum, in its lowest form found. Molecules are chosen to fill series, and some have never been made.", "series": ["The ions of M(NH2)(OiPr), in the gas", "The ions of Mg(OiPr)X, in the gas", "The ions of Mg(NH2)X, in the gas", "The ions of Mg(NH2)₂₋ₙ(OiPr)ₙ, in the gas"], "method": {"structure": "The lowest form found of the neutral, a singlet, from starts that the learned potential OrbMol-v2 proposed. It was relaxed in ωB97X-D3(BJ), in PySCF.", "cross_section": "The binary-encounter-Bethe (BEB) model of Kim and Rudd (Phys. Rev. A 50, 3954), a formula with no fitted constant, on the binding and kinetic energies of Hartree–Fock orbitals from PySCF 2.15.1. Those are in def2-TZVP. The level with the largest share (96%) of the orbital that ωB97X-D3(BJ)'s ion lacks is moved to ωB97M-V's vertical ionisation energy, as is any that lies above that, and the others keep Hartree–Fock's energies, which are often too deep. The rates depend strongly on those levels, so they're rougher than the peak. It's the total over all the ions that a collision gives, but leaves out excitation followed by autoionisation. Orbitals of like energies are listed together. Atoms beyond Ne have that basis uncontracted, and SBKJC core potentials, after Huo and Kim (Chem. Phys. Lett. 319, 576). Ionisation from those cores is left out.", "on_G₀W₀'s_levels": "The same sum, on ωB97X-D3(BJ)'s orbitals in that basis, with their binding energies from PySCF's G₀W₀ (density-fitted, by analytic continuation), and with no level moved. Each estimates a band of the photoelectron spectrum, without spin–orbit coupling, though beyond about 20 eV a real band often breaks up into satellites. Levels that DFT puts deeper than 40 eV only keep DFT's energies, and are marked so. A level's make-up is Löwdin's, in the free atoms' orbitals.", "dipole_and_polarisability": "ωB97M-V without its VV10 term, in PySCF, with all electrons in x2c-TZVPPall and diffuse functions. The polarisability is the electronic part alone, from the dipole in small static fields."}, "checks_against_measurements": ["On 13 measured peak cross sections of main-group molecules (etchants, CO2 and halides of Si, Ga, Ge and Sn), BEB on Hartree–Fock's levels is off by a mean of 1.54 Å² (20.6%), and it misses the limits that were set beforehand (20% in values, 50% in their differences, and 85% of those with the right sign). Its mean signed error is -9.8%, and its largest is 3.71 Å². Its differences between related molecules are 38% off, and 10 of the 11 that are clearly not zero have the right sign. On those 13, BEB on G₀W₀'s levels is off by 22.7%, and misses the limits too. On 7 more (alcohols, oxides of nitrogen and C2H2), which are too few to judge, the two are off by 12.5% and 20.6%, or 16.1% and 19.5% with a rough value for SiMe4.", "The rates, and the cross sections away from the peak, aren't checked.", "On 240 measured photoelectron bands up to 20 eV, of 50 small closed-shell molecules with no metal (matched in order), G₀W₀ is off by a mean of 0.24 eV (1.6%) and at most 1.0 eV, which passes the limit of 3% that was set beforehand. On 58 measured first bands of closed shells, many with heavy atoms, G₀W₀ is off by a mean of 0.15 eV (1.3%) and at most 0.5 eV, which passes the limit of 3% that was set beforehand. Radicals' aren't checked.", "On 16 measured polarisabilities (of hydrides, halides, three metallocenes and OsO4), ωB97M-V is off by a mean of 0.31 Å³ (3.6%), which passes the limit of 6% that was set beforehand, as do its trends. It had no case like this one, so this counts as unchecked."], "vertical_ionisation_energy_eV": {"ωB97M-V": 8.9, "PBE0-D3(BJ)": 8.38, "r²SCAN-D4": 8.06, "B2GP-PLYP-D3(BJ)": 8.83, "CCSD(T)": 8.9}, "Hartree–Fock_orbitals_[binding_eV,kinetic_eV,electrons]": [[9.6, 37.0, 2, "moved to the ionisation energy"], [10.7, 50.5, 4], [13.3, 34.4, 4], [13.3, 37.7, 2], [14.1, 36.4, 2], [14.2, 26.9, 2], [15.6, 33.6, 2], [16.1, 33.9, 4], [17.1, 32.5, 2], [20.9, 39.6, 2], [24.9, 35.0, 2], [27.4, 40.8, 2], [28.8, 48.6, 2], [34.7, 67.7, 2], [305.3, 436.0, 6], [421.4, 601.9, 2], [557.4, 794.4, 2]], "BEB_cross_section_Å²": {"10 eV": 0.177, "12 eV": 0.712, "15 eV": 2.05, "20 eV": 5.28, "30 eV": 9.96, "50 eV": 13.9, "70 eV": 14.8, "100 eV": 14.5, "200 eV": 11.6, "500 eV": 6.82, "1000 eV": 4.14}, "its_peak": {"eV": 76, "Å²": 14.9}, "BEB_rate_coefficient_for_Maxwellian_electrons_m³_per_s": {"kT = 2 eV": {"value": 3.9e-16, "with_the_methods'_highest_and_lowest_ionisation_energies": [3.9e-16, 5.6e-16]}, "kT = 3 eV": {"value": 3e-15, "with_the_methods'_highest_and_lowest_ionisation_energies": [3e-15, 3.7e-15]}, "kT = 5 eV": {"value": 1.9e-14, "with_the_methods'_highest_and_lowest_ionisation_energies": [1.9e-14, 2.2e-14]}, "kT = 10 eV": {"value": 1e-13, "with_the_methods'_highest_and_lowest_ionisation_energies": [1e-13, 1.1e-13]}}, "on_G₀W₀'s_levels": {"G₀W₀_levels_[binding_eV,kinetic_eV,electrons,make-up]": [[9.0, 38.2, 2, "96% N 2p"], [9.6, 53.3, 4, "70% O 2p"], [12.5, 34.1, 4, "50% C 2p, 31% H 1s"], [12.5, 38.6, 2, "64% N 2p"], [13.3, 37.3, 2, "43% C 2p, 24% H 1s"], [13.5, 27.4, 2, "59% C 2p, 38% H 1s"], [14.4, 32.6, 2, "63% C 2p"], [15.1, 33.5, 2, "56% C 2p"], [15.4, 35.0, 2, "65% N 2p, 33% H 1s"], [15.8, 32.7, 2, "51% C 2p, 22% O 2p"], [18.9, 40.8, 2, "27% H 1s, 25% C 2s"], [22.1, 35.8, 2, "48% C 2s, 33% H 1s"], [23.9, 42.7, 2, "49% C 2s, 22% H 1s"], [25.1, 49.5, 2, "63% N 2s, 32% H 1s"], [29.4, 67.1, 2, "62% O 2s"], [279.4, 435.5, 6, "99% C 1s", "DFT's"], [390.3, 601.5, 2, "100% N 1s", "DFT's"], [521.2, 793.8, 2, "100% O 1s", "DFT's"]], "BEB_cross_section_Å²": {"10 eV": 0.236, "12 eV": 0.979, "15 eV": 2.77, "20 eV": 6.51, "30 eV": 11.7, "50 eV": 15.8, "70 eV": 16.6, "100 eV": 16.1, "200 eV": 12.8, "500 eV": 7.47, "1000 eV": 4.52}, "its_peak": {"eV": 72, "Å²": 16.7}, "BEB_rate_coefficient_for_Maxwellian_electrons_m³_per_s": {"kT = 2 eV": 5.3e-16, "kT = 3 eV": 3.9e-15, "kT = 5 eV": 2.4e-14, "kT = 10 eV": 1.2e-13}, "agreement": "Its first level, at 8.97 eV, is 1% above ωB97M-V's vertical ionisation energy. Its peak is 12% above that on Hartree–Fock's levels, and its rate at kT = 3 eV is 31% above theirs."}, "in_ωB97M-V": {"dipole_moment_D": 0.45, "mean_polarisability_Å³": 11.2}, "atoms_in_ωB97X-D3(BJ)_Å": "Mg 0.000 0.000 0.000; N 1.700 -0.569 0.583; H 2.031 -1.523 0.628; H 2.450 0.020 0.914; C -3.139 0.185 -2.339; C -2.790 0.992 -1.087; C -2.687 2.486 -1.397; O -1.605 0.528 -0.521; H -4.100 0.509 -2.773; H -3.213 -0.886 -2.095; H -2.353 0.313 -3.102; H -3.614 0.854 -0.355; H -3.633 2.882 -1.802; H -2.439 3.050 -0.484; H -1.891 2.664 -2.140", "run_times": ["ωB97X-D3(BJ) relaxations of a neutral species, with its vibrations, and its single points in four functionals and with spin–orbit coupling, and its ions at that structure, its Hartree–Fock orbitals and its dipole in small fields, in PySCF (15 atoms): 413 s on 8 vCPUs (AMD EPYC).", "ωB97X-D3(BJ) single points of a neutral and its cation, with the neutral's Hartree–Fock orbitals and G0W0 levels, in PySCF (15 atoms): 64 s on 4 vCPUs (AMD EPYC)."]}